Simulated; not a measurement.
{"formula": "Rb3BiNp2O9", "space_group": "P-3m1", "property": "band gap", "method": {"name": "HSE06, without phonons or spin–orbit coupling", "program": "dft", "known_error": "We have no test on such magnets, and in our tests on four magnetic dioxides of actinides HSE06 missed the measured gap by 0.3 eV on average."}, "notes": ["Spin–orbit coupling, which is left out, splits a partly filled f shell, and may change this gap markedly.", "The remaining notes are on the crystal's structure and ground state.", "A partly filled 5f shell has several states in r²SCAN, and a calculation can end in one that is up to 0.1 eV per atom above the lowest, with another gap and another ranking of the magnetic orders.", "The ground state's moments on neptunium are the spins alone, without the orbital moments that spin–orbit coupling brings. The real moments on neptunium, and their order, may be quite different, or they may vanish.", "r²SCAN puts the filled 5f levels of neptunium too high and the empty ones too low, so the real gap may be much wider than r²SCAN's, as it was by 1.5 to 2 eV in our tests of three dioxides.", "r²SCAN can choose the wrong magnetic order, or give one to a crystal that really has none."], "values": {"band_gap_eV": 2.68, "gap_type": "indirect", "valence_top_at": "A", "conduction_bottom_at": "H", "least_direct_gap_eV": 2.78, "least_direct_gap_at": "A", "band_gap_with_spin_orbit_eV": null}, "structure": {"cell": {"a": 6.126, "c": 7.523}, "sites": [["Rb", "1a", 0, 0, 0], ["Rb", "2d", "1/3", "2/3", 0.339], ["Bi", "1b", 0, 0, 0.5], ["Np", "2d", "1/3", "2/3", 0.838], ["O", "3e", 0.5, 0, 0], ["O", "6i", 0.1781, 0.8219, 0.6836]], "relaxed_in": "r²SCAN", "starting_structure": "a calculated one from the Alexandria database"}, "ground_state": {"method": "r²SCAN", "program": "dft", "energy_above_hull_meV_per_atom": 16, "band_gap_eV": 1.81, "band_gap_with_spin_orbit_eV": 1.21, "magnetic_order": "antiferromagnetic"}, "notes_on_the_results": {"notes": ["HSE06 with spin–orbit coupling isn't set up here for magnets. The change that the coupling makes in r²SCAN would leave a gap of 2.08 eV, but what it does to this partly filled shell there needn't hold in HSE06."]}, "run_times": {"this_property": ["HSE06 single point with band energies, 2 runs (15 atoms, 36 k-points, bands at 4 k-points, spin-polarised): 91 s to 2.6 min each on 16 vCPUs.", "PBEsol+U single point, 2 runs (15 atoms, 18 k-points, spin-polarised): 16 to 22 s each on 4 vCPUs (Intel Xeon).", "PBEsol+U search for the lowest filling of the orbitals (15 atoms, 18 k-points, spin-polarised, light settings): 10 s on 4 vCPUs (Intel Xeon).", "Together these used 70 vCPU-minutes."]}}